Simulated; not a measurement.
{"formula": "C5H3ClN2O2", "space_group": "P2_1/c", "property": "refractive index and optical absorption", "method": {"name": "r²SCAN+rVV10 by independent particles, moved to HSE06's gap, without excitons, local fields, phonons or spin–orbit coupling", "program": "dft", "known_error": "In our tests on three crystals of molecules or rare-gas atoms the refractive index was 6 to 9% too high, partly because their relaxed cells are denser than the measured ones."}, "notes": ["Local fields, which are strong in a molecule or a molecular ion, would lower the index most along its bonds, and can halve the birefringence, though they hardly changed a carbonate's.", "The onsets rest on HSE06's gap, which is too narrow in such crystals, and leave out excitons, which lower a real edge and so take back much of that error, or reverse it. In our two tests, that gap lay 0.3 and 0.4 eV above the measured edge of absorption.", "Coordinates of k are in the reciprocal axes of the conventional cell.", "The remaining notes are on the crystal's structure and ground state.", "In a crystal of molecules, the gap in r²SCAN+rVV10 was typically 35 to 45% narrower than by G₀W₀ in our tests."], "values": {"refractive_index_at_long_wavelengths": 1.84, "electronic_permittivity": 3.37, "refractive_index_at_589_nm": 1.9, "refractive_index_at_589_nm_by_polarisation": {"at 28° from c": 1.61, "along b": 1.99, "at 56° from a": 2.06}, "birefringence_at_long_wavelengths": 0.404, "birefringence_at_589_nm": 0.453, "abbe_number": 17, "onset_of_direct_absorption_at_1_per_μm_eV": 3.63, "onset_above_band_gap_eV": 0.0, "onset_of_direct_absorption_at_10_per_μm_eV": 3.86, "direct_absorption_at_589_nm_per_μm": 0, "efficiency_of_an_ideal_solar_cell_0.5_μm_thick_by_direct_absorption_percent": 0.8}, "structure": {"cell": {"a": 7.223, "b": 11.943, "c": 7.647, "beta": 117.93}, "sites": [["C", "4e", 0.0389, 0.0596, 0.2643], ["C", "4e", 0.1039, 0.7245, 0.4264], ["C", "4e", 0.1151, 0.6099, 0.4042], ["C", "4e", 0.1982, 0.2409, 0.3664], ["C", "4e", 0.1998, 0.1257, 0.4001], ["H", "4e", 0.036, 0.5294, 0.7915], ["H", "4e", 0.2216, 0.7318, 0.0552], ["H", "4e", 0.2421, 0.5616, 0.5155], ["O", "4e", 0.3101, 0.5107, 0.1388], ["O", "4e", 0.4572, 0.6048, 0.8588], ["N", "4e", 0.0484, 0.2115, 0.7078], ["N", "4e", 0.3625, 0.0699, 0.5734], ["Cl", "4e", 0.381, 0.1685, 0.0356]], "relaxed_in": "r²SCAN+rVV10", "starting_structure": "a measured one from the Crystallography Open Database"}, "ground_state": {"method": "r²SCAN+rVV10", "program": "dft", "energy_above_hull_meV_per_atom": 521, "magnetic_order": "none"}, "notes_on_the_results": {"notes": ["Every transition is moved up by 0.87 eV, which makes the least direct gap 3.63 eV, as in HSE06. That is also its band gap.", "The transition across r²SCAN+rVV10's least direct gap, at the zone-boundary point k = (0.5, 0, 0), is weak: its Kane energy 2|p|²/m is 0.48 eV, as a mean over polarisations. The first transition at that point whose mean Kane energy is 1 eV or more lies 1.68 eV higher.", "Some polarisation reaches 1 per μm at 3.63 eV, and at 3.97 eV all of them do, a spread of 0.34 eV. The first polarisation lies along b and the last at 6° from a, 90° apart.", "Up to 11 eV, the mean ε₂, smoothed by 0.1 eV, has peaks of 2.2 at 4.1 eV, 4.8 at 5.5 eV and 1.9 at 7.8 eV.", "The remaining notes are on the crystal's structure and ground state.", "Its volume ends 8% smaller than in the measured structure from which it began. The calculation leaves out thermal and zero-point expansion.", "Another structure of this formula, a measured one (COD 2225471) in space group P1, made of separate C₅H₃O₂N₂Cl molecules whose atoms are bonded differently, lies 19 meV per atom below the crystal."]}, "run_times": {"this_property": ["HSE06 single point with band energies (52 atoms, 18 k-points, bands at 7 k-points): 42 s on 32 vCPUs (Intel Xeon).", "r²SCAN+rVV10 single point with independent-particle optics (52 atoms, 32 k-points, 239 bands, k·p interpolation between the k-points): 50 s on 16 vCPUs (Intel Xeon).", "r²SCAN+rVV10 single point with independent-particle optics (52 atoms, 32 k-points, 1 k-point for the optics, 76 empty bands): 31 s on 16 vCPUs (AMD EPYC).", "Together these used 44 vCPU-minutes."]}}